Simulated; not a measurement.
{"formula": "K3Np3HfS8", "space_group": "R-3m", "property": "band gap", "method": {"name": "HSE06, without phonons or spin–orbit coupling", "program": "dft", "known_error": "We have no test on such magnets, and in our tests on four magnetic dioxides of actinides HSE06 missed the measured gap by 0.3 eV on average."}, "notes": ["HSE06 with spin–orbit coupling isn't set up here for magnets.", "Spin–orbit coupling, which is left out, splits a partly filled f shell, and may change this gap markedly.", "The remaining notes are on the crystal's structure and ground state.", "A partly filled 5f shell has several states in r²SCAN, and a calculation can end in one that is up to 0.1 eV per atom above the lowest, with another gap and another ranking of the magnetic orders.", "The ground state's moments on neptunium are the spins alone, without the orbital moments that spin–orbit coupling brings. The real moments on neptunium, and their order, may be quite different, or they may vanish.", "r²SCAN puts the filled 5f levels of neptunium too high and the empty ones too low, so the real gap may be much wider than r²SCAN's.", "The ground state's two gaps alone don't show whether spin–orbit coupling has inverted the bands.", "r²SCAN+rVV10 can choose the wrong magnetic order, or give one to a crystal that really has none."], "caution": "The crystal's structure or ground state is in some doubt; see the notes after the results.", "structure": {"cell": {"a": 8.072, "c": 22.042}, "sites": [["K", "9d", 0.5, 0, 0.5], ["Np", "9e", 0.5, 0, 0], ["Hf", "3a", 0, 0, 0], ["S", "6c", 0, 0, 0.2641], ["S", "18h", 0.1539, 0.8461, 0.065]], "relaxed_in": "r²SCAN+rVV10", "starting_structure": "a calculated one from the Alexandria database"}, "values": {"band_gap_eV": 1.03, "gap_type": "direct", "valence_top_at": "Γ", "conduction_bottom_at": "Γ", "least_direct_gap_eV": 1.03, "band_gap_with_spin_orbit_eV": null}, "ground_state": {"method": "r²SCAN+rVV10", "program": "dft", "energy_above_hull_meV_per_atom": 9, "band_gap_eV": 0.27, "band_gap_with_spin_orbit_eV": 0.06, "magnetic_order": "ferromagnetic", "kind_of_order_is_decided_in_this_method": false}, "notes_on_the_results": {"notes": ["Both edges belong to the majority spin.", "The remaining notes are on the crystal's structure and ground state.", "The magnetic order is undecided, since the lowest states are too close to rank with confidence.", "A run with spin–orbit coupling can settle in several states, so it was started both afresh and from the saved density of a run without the coupling. The start from the density gives the values with the coupling, since it ended 155 meV per Np atom below the fresh start, which had no gap, or one under 0.05 eV. These starts can't rule out a still lower state. Each run that read the density was on the DFT code, and its time includes a repeat of the run that saved it."]}, "run_times": {"this_property": ["HSE06 single point with band energies, 2 runs (15 atoms, 16 k-points, bands at 2 k-points, spin-polarised): 6.5 to 12 min each on 16 vCPUs (Intel Xeon).", "PBEsol+U single point, with its SCF unconverged (15 atoms, 2×2×2 k-mesh, spin-polarised): 96 s on 4 vCPUs (Intel Xeon).", "PBEsol+U single point, 2 runs (15 atoms, 2×2×2 k-mesh, spin-polarised): 26 s to 4.7 min each on 4 vCPUs (Intel Xeon).", "PBEsol+U search for the lowest filling of the orbitals (15 atoms, 2×2×2 k-mesh, spin-polarised, light settings): 2.9 min on 4 vCPUs (Intel Xeon).", "Together these used 5.6 vCPU-hours."]}}